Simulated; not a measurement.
{"molecule": "TiCl4(NCMe)", "what": "The cross section and rate for the ionisation of (acetonitrile)tetrachlorotitanium by electrons, with its polarisability, in the gas", "formula": "C2H3Cl4NTi", "ligands": {"NCMe": "acetonitrile"}, "about": "Each species is calculated as one molecule in vacuum, in its lowest form found. Molecules are chosen to fill series, and some have never been made.", "series": ["The ions of MCl4(NCMe), in the gas", "The ions of TiCl4L (L neutral), in the gas"], "method": {"structure": "The lowest form found of the neutral, a singlet, from starts that the learned potential OrbMol-v2 proposed. It was relaxed in ωB97X-D3(BJ), in PySCF.", "cross_section": "The binary-encounter-Bethe (BEB) model of Kim and Rudd (Phys. Rev. A 50, 3954), a formula with no fitted constant, on the binding and kinetic energies of Hartree–Fock orbitals from PySCF 2.15.1. Those are in def2-TZVP. The level with the largest share (91%) of the orbital that ωB97X-D3(BJ)'s ion lacks is moved to ωB97M-V's vertical ionisation energy, as is any that lies above that, and the others keep Hartree–Fock's energies, which are often too deep. The rates depend strongly on those levels, so they're rougher than the peak. It's the total over all the ions that a collision gives, but leaves out excitation followed by autoionisation. Orbitals of like energies are listed together. Atoms beyond Ne have that basis uncontracted, and SBKJC core potentials, after Huo and Kim (Chem. Phys. Lett. 319, 576). Ionisation from those cores is left out.", "on_G₀W₀'s_levels": "The same sum, on ωB97X-D3(BJ)'s orbitals in that basis, with their binding energies from PySCF's G₀W₀ (density-fitted, by analytic continuation), and with no level moved. Each estimates a band of the photoelectron spectrum, without spin–orbit coupling, though beyond about 20 eV a real band often breaks up into satellites. Levels that DFT puts deeper than 40 eV only keep DFT's energies, and are marked so. A level's make-up is Löwdin's, in the free atoms' orbitals.", "dipole_and_polarisability": "ωB97M-V without its VV10 term, in PySCF, with all electrons in x2c-TZVPPall and diffuse functions. The polarisability is the electronic part alone, from the dipole in small static fields."}, "checks_against_measurements": ["On 1 measured peak cross section of a transition metal's compound, BEB on Hartree–Fock's levels is off by 0.30 Å² (2.0%), but that is too few to judge. BEB on G₀W₀'s levels is off by 9.7%.", "The rates, and the cross sections away from the peak, aren't checked.", "On 23 measured first photoelectron bands of transition metals' compounds (mostly closed shells), G₀W₀ is off by a mean of 0.25 eV (2.6%) and at most 0.7 eV, which passes the limit of 5% that was set beforehand. Their deeper levels aren't checked.", "On 16 measured polarisabilities (of hydrides, halides, three metallocenes and OsO4), ωB97M-V is off by a mean of 0.31 Å³ (3.6%), which passes the limit of 6% that was set beforehand, as do its trends. It had no case like this one, so this counts as unchecked."], "vertical_ionisation_energy_eV": {"ωB97M-V": 10.57, "PBE0-D3(BJ)": 10.21, "r²SCAN-D4": 9.95, "B2GP-PLYP-D3(BJ)": 10.48, "CCSD(T)": 10.59}, "Hartree–Fock_orbitals_[binding_eV,kinetic_eV,electrons]": [[11.6, 25.2, 4, "moved to the ionisation energy"], [12.1, 23.7, 2], [12.2, 27.5, 2], [12.9, 25.9, 4], [13.4, 24.4, 4], [14.0, 31.2, 6], [14.5, 26.6, 2], [14.9, 34.8, 4], [18.3, 27.1, 4], [18.5, 45.1, 2], [20.6, 43.4, 2], [28.9, 16.5, 6], [29.4, 18.0, 2], [29.6, 35.1, 2], [35.3, 60.9, 2], [54.6, 66.8, 6], [85.2, 37.8, 2], [308.5, 435.8, 4], [425.4, 602.0, 2]], "BEB_cross_section_Å²": {"12 eV": 0.383, "15 eV": 2.49, "20 eV": 7.47, "30 eV": 14.3, "50 eV": 20.0, "70 eV": 21.2, "100 eV": 20.6, "200 eV": 16.3, "500 eV": 9.52, "1000 eV": 5.76}, "its_peak": {"eV": 74, "Å²": 21.2}, "BEB_rate_coefficient_for_Maxwellian_electrons_m³_per_s": {"kT = 2 eV": {"value": 3.6e-16, "with_the_methods'_highest_and_lowest_ionisation_energies": [3.5e-16, 4.5e-16]}, "kT = 3 eV": {"value": 3.5e-15, "with_the_methods'_highest_and_lowest_ionisation_energies": [3.5e-15, 4e-15]}, "kT = 5 eV": {"value": 2.6e-14, "with_the_methods'_highest_and_lowest_ionisation_energies": [2.6e-14, 2.8e-14]}, "kT = 10 eV": {"value": 1.4e-13, "with_the_methods'_highest_and_lowest_ionisation_energies": [1.4e-13, 1.5e-13]}}, "on_G₀W₀'s_levels": {"G₀W₀_levels_[binding_eV,kinetic_eV,electrons,make-up]": [[10.7, 25.6, 4, "99% Cl 3p"], [11.2, 24.1, 2, "100% Cl 3p"], [11.2, 29.0, 2, "91% Cl 3p"], [11.9, 26.6, 4, "85% Cl 3p"], [12.3, 26.5, 4, "79% Cl 3p"], [12.7, 33.9, 6, "80% Cl 3p"], [13.1, 29.0, 2, "82% Cl 3p"], [14.1, 36.5, 4, "44% N 2p, 30% C 2p"], [16.2, 47.2, 2, "51% N 2p"], [17.2, 27.8, 4, "63% C 2p, 25% H 1s"], [18.6, 42.0, 2, "47% C 2p"], [24.3, 16.7, 6, "93% Cl 3s"], [24.8, 16.1, 2, "79% Cl 3s"], [26.1, 38.6, 2, "46% C 2s, 23% C 2p"], [30.2, 61.9, 2, "43% N 2s, 29% C 2s"], [46.7, 65.6, 6, "98% Ti 3p", "DFT's"], [72.0, 37.2, 2, "98% Ti 3s", "DFT's"], [282.2, 435.3, 4, "99% C 1s", "DFT's"], [393.8, 601.2, 2, "99% N 1s", "DFT's"]], "BEB_cross_section_Å²": {"12 eV": 0.515, "15 eV": 3.75, "20 eV": 9.4, "30 eV": 17.0, "50 eV": 23.0, "70 eV": 24.1, "100 eV": 23.3, "200 eV": 18.2, "500 eV": 10.6, "1000 eV": 6.37}, "its_peak": {"eV": 71, "Å²": 24.1}, "BEB_rate_coefficient_for_Maxwellian_electrons_m³_per_s": {"kT = 2 eV": 5e-16, "kT = 3 eV": 4.7e-15, "kT = 5 eV": 3.2e-14, "kT = 10 eV": 1.7e-13}, "agreement": "Its first level, at 10.74 eV, is 1% above ωB97M-V's vertical ionisation energy without its spin–orbit shift. Its peak is 14% above that on Hartree–Fock's levels, and its rate at kT = 3 eV is 34% above theirs."}, "in_ωB97M-V": {"dipole_moment_D": 8.17, "mean_polarisability_Å³": 19.0}, "atoms_in_ωB97X-D3(BJ)_Å": "Ti 0.000 0.000 0.000; Cl -0.335 2.158 -0.002; Cl -0.701 -0.403 2.041; Cl 2.164 0.042 -0.365; Cl -1.331 -0.498 -1.673; C 0.737 -4.836 -0.013; C 0.520 -3.396 -0.006; N 0.351 -2.267 -0.002; H 1.807 -5.042 -0.056; H 0.246 -5.272 -0.883; H 0.319 -5.269 0.897", "run_times": ["ωB97X-D3(BJ) relaxations of a neutral species, with its vibrations, and its single points in four functionals and with spin–orbit coupling, and its ions at that structure, its Hartree–Fock orbitals and its dipole in small fields, in PySCF (11 atoms): 1,462 s on 8 vCPUs (AMD EPYC).", "ωB97X-D3(BJ) single points of a neutral and its cation, with the neutral's Hartree–Fock orbitals and G0W0 levels, in PySCF (11 atoms): 116 s on 8 vCPUs (AMD EPYC)."]}